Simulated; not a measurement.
{"formula": "ZrGe2O6", "space_group": "C2/c", "property": "point defect", "of": {"defect": "Al on Ge's site"}, "method": {"name": "r²SCAN supercell at one k-point, searched from several starting structures in PBEsol, corrected for its size, and set against HSE06's band edges", "program": "VASP 6.6.1, with our DFT code for the band edges and the permittivity, and pydefect 0.10.1 for the correction", "known_error": "Twenty-four acceptors' levels were 0.26 eV from measured ones on average, and mostly too deep; formation energies were 0.5 eV off for Schottky and Frenkel pairs, nearly all in halides, and a like calculation of neutral oxygen vacancies was 0.8 eV off."}, "notes": ["Charges from +3 to −1 were calculated, in a supercell of 72 atoms whose images lie 10.2 Å apart. There, at one mean-value k-point, away from Γ, VASP relaxed 17 defect structures with PBEsol, and then, with r²SCAN, the best at each charge that the defect held. A relaxation stops, often at its first step in the second functional, once it is predicted to gain under 4 meV more in the first or 8 meV in the second, and that gain is counted. One that runs out of steps may have up to 50 meV left. The size correction (after Kumagai and Oba) uses a static permittivity of 7.7 to 9.5 by axis.", "This Al has no valence electron left to give once the defect's charge is −1, so at +1 the further holes are on the host's atoms. Only the nearest neighbours are listed, so longer bonds may be left out.", "The remaining notes are on the crystal's structure and ground state.", "The gap in r²SCAN is typically 20 to 30% too narrow, by our tests."], "caution": "Some of these results are doubtful; see the notes after them.", "values": {"stable_charges": null, "transition_levels": null}, "structure": {"cell": {"a": 10.239, "b": 9.358, "c": 5.659, "beta": 109.38}, "sites": [["Zr", "4e", 0, 0.1094, 0.25], ["Ge", "8f", 0.2014, 0.4182, 0.2507], ["O", "8f", 0.1159, 0.0618, 0.6303], ["O", "8f", 0.1339, 0.492, 0.9538], ["O", "8f", 0.1455, 0.2426, 0.23]], "relaxed_in": "r²SCAN", "starting_structure": "a calculated one from the Alexandria database"}, "ground_state": {"method": "r²SCAN", "program": "our DFT code", "energy_above_hull_meV_per_atom": 69, "magnetic_order": "none"}, "notes_on_the_results": {"notes": ["The band edges are HSE06's, by our DFT code, 6.1 eV apart. Aligned by the mean electrostatic potential, HSE06's valence-band top lies 0.83 eV below r²SCAN's, and its conduction-band bottom 0.37 eV above r²SCAN's, whose gap is 4.86 eV with the supercell's settings. Unless it is said below, a deep level stays put while those edges move, so its depth changes by that edge's shift.", "The defect's levels aren't settled, since at a charge of +3 the whole cell rearranged. Started from the same rearrangement, the perfect supercell gains nothing that matters in PBEsol, so the rearrangement is the defect's own, and reaches too far for this cell.", "The study goes on without counting those runs of the defect, so none of the numbers below is settled. That leaves no calculated state at a charge of +3, though one there may be stable. It may lie far lower, so any formation energy below may be far too high, and any charge beyond those that were calculated is a guess. As the Fermi level rises through the gap, the defect's charge goes from +1 to 0, then −1. (+1/0) isn't settled: it comes out 0.23 eV above the valence-band top and 5.82 eV below the conduction-band bottom, but would move towards the trapped hole's level by as much as that one is too deep. The crossing (+1/−1) doesn't depend on that, and lies 1.06 eV above the valence-band top. (0/−1) lies 1.88 eV above the valence-band top and 4.17 eV below the conduction-band bottom: its hole traps itself on a single O (one with 1 Al and 1 Ge neighbours). That comes from the closed shell's own orbital, counted from the band edge, which avoids the self-interaction that spreads such a carrier. This level moves with that edge, so HSE06's shift is no part of its depth. A missing state could only deepen the acceptor level.", "At a charge of −1, it has 4 O at 1.72 to 1.79 Å, where Ge had 4 O at 1.73 to 1.77 Å. At a charge of +1, it has 5 O at 1.72 to 1.92 Å, where Ge had 4 O at 1.73 to 1.77 Å, and lies 0.7 Å off the site, and 5 O atoms have moved 0.7 to 0.8 Å off their sites, and two O have formed a bond of 1.56 Å. At a charge of 0 the defect has the trapped hole. 84% of its orbital is on one O. The O's bond to Ge, of 1.71 Å, lengthens by 0.13 Å, and its bond to Al, of 1.73 Å, lengthens by 0.13 Å.", "Formation energy, not settled: 0.54 eV with the Fermi level in mid-gap (1.45 eV at the valence-band top and −2.49 eV at the conduction-band bottom), under the conditions of growth that favour the defect most, with chemical potentials, counted from the elements at 0 K, of −6.67 eV for Al and −3.25 eV for Ge, in equilibrium with O₂ gas at 1000 K and 1 bar, solid GeO₂ from the Materials Project and solid Al₂GeO₅ (structure by analogy). Where the energy is below zero, the defect would form until it had moved the Fermi level. These energies put the crystal 69 meV per atom above its competing phases of other formulas, so it is taken as level with them, which narrows the chemical potentials' range or fixes them.", "At a charge of 0 the defect can capture an electron from the conduction-band bottom, which frees 4.17 eV. Its luminescence isn't settled, since its levels aren't, so these numbers are only for information. The atoms then move, by 2.2 amu^½ Å in mass-weighted distance, and give 1.28 eV to phonons, so the emission peaks at 2.89 eV. Of that relaxation, 0.37 eV is the correction for the cell's size, mostly for the ions' polarisation beyond it. The motion and its forces are only those within the cell. By the forces that set off that motion, the phonons' mean energy is 70 meV, and so the Huang–Rhys factor is 18. That makes the band 0.70 eV wide at half its height in the cold, and 0.75 eV at 300 K. The two states' parabolas cross 1.6 eV up, which is the classical barrier to capture without light. Any error in HSE06's gap passes into these energies.", "At a charge of +3 at least one starting structure didn't settle, or rearranged the whole cell, and is left out.", "These further numbers aren't settled. A state at a charge of +3 isn't counted, since the whole cell rearranged. If it is counted, then by r²SCAN's own states, at +3, +2, +1, 0 and −1, without the trapped one, (+3/0) lies 0.84 eV above the valence-band top."]}, "run_times": {"this_property": ["Our DFT code, r²SCAN single point (18 atoms, 36 k-points): 9 s on 4 vCPUs (AMD EPYC).", "Our DFT code, HSE06 single point with band energies (18 atoms, 24 k-points, bands at 1 k-point): 59 s on 16 vCPUs (AMD EPYC).", "Our DFT code, r²SCAN single point with band energies (18 atoms, 75 k-points, bands at 4 k-points): 16 s on 4 vCPUs (AMD EPYC).", "Our DFT code, r²SCAN DFPT Γ-point phonons, permittivity and Born charges with their ground state (18 atoms, 36 k-points, further k-points of its own for the field's response): 51 s on 16 vCPUs (AMD EPYC).", "pydefect, finite-size charge corrections, 27 runs: 2 to 3 s each on 4 vCPUs, summing to 73 s.", "Its runs, timed or not, include those on the perfect crystal, and any on an element, but not those behind its hull of competing phases."]}}